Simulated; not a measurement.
{"formula": "Zr5Sb", "space_group": "C2/m", "property": "plasma frequency and Fermi velocity", "method": {"name": "r²SCAN", "program": "The DFT code and BoltzTraP2 26.3.1", "known_error": "In our tests on 28 metals, its plasma frequencies missed the measured ones by 13% in the median and were mostly too high, most of all in the magnets Fe and FeSn, at 1.7 and 2.6 times the measured."}, "notes": ["BoltzTraP2 interpolated the bands from 3682 irreducible k-points. The sums over the Fermi surface are at 300 K, without spin–orbit coupling. The plasma frequency is Drude's, unscreened. All electrons are taken to have one mean free path λ, which isn't calculated. Correlations that make electrons heavier are left out."], "structure": {"cell": {"a": 10.484, "b": 4.117, "c": 6.641, "beta": 107.69}, "sites": [["Zr", "2a", 0, 0, 0], ["Zr", "4i", 0.3313, 0, 0.6642], ["Zr", "4i", 0.3344, 0, 0.1642], ["Sb", "2c", 0, 0, 0.5]], "relaxed_in": "r²SCAN", "starting_structure": "a calculated one from the Alexandria database"}, "values": {"plasma_frequency_eV": 3.07, "rms_fermi_velocity_1e5_m_per_s": 2.92, "resistivity_times_mean_free_path_1e-16_ohm_m2": 16.5, "lowest_plasma_frequency_eV": 2.78, "highest_plasma_frequency_eV": 3.43, "resistivity_times_mean_free_path_along_best_axis_1e-16_ohm_m2": 12.9, "resistivity_times_mean_free_path_along_worst_axis_1e-16_ohm_m2": 20.4}, "ground_state": {"method": "r²SCAN", "program": "dft", "energy_above_hull_meV_per_atom": 92, "magnetic_order": "none"}, "notes_on_the_results": {"notes": ["The plasma frequency is 3.43 eV at 2° from c, 2.95 at 2° from the normal to the bc plane and 2.78 along b, with a root mean square of 3.07. On their own k-mesh, these sums have 0.96 states per eV and atom at the Fermi level.", "The resistivity times λ is 12.9 × 10⁻¹⁶ Ω m² at 3° from c, 18.0 at 3° from the normal to the bc plane and 20.4 along b, with a harmonic mean of 16.5."]}, "run_times": {"this_property": ["r²SCAN single point with band energies, 8 runs (6 atoms, 400 k-points): from 11 s (bands at 320 k-points) to 28 s (bands at 1,841 k-points) on 16 vCPUs, summing to 2.1 min.", "BoltzTraP2, band interpolation and Boltzmann transport, 3 runs (6 atoms, 6 bands): from 3 s (164 irreducible k-points) to 8 s (1,171 irreducible k-points) on 4 vCPUs (AMD EPYC), summing to 14 s.", "BoltzTraP2, band interpolation and Boltzmann transport (6 atoms, 6 bands, 3,682 irreducible k-points): 23 s on 32 vCPUs (AMD EPYC).", "Together these used 47 vCPU-minutes."]}}